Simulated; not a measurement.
{"formula": "Co5Ni3", "space_group": "I-4m2", "property": "optical response and colour of a metal", "method": {"name": "r²SCAN", "program": "dft", "known_error": "In our tests on 21 metals, its reflectance near 633 nm missed the measured one by 4 percentage points in the median, but by 19 to 28 in copper, TiN and AuAl₂, and in an earlier test by 38 in VN."}, "notes": ["The spectrum is that of independent particles, without local fields or spin–orbit coupling. The free electrons' damping isn't calculated, but taken as 0.1 eV. The transitions between bands are smeared by 0.1 eV, and their lifetimes, which would smooth peaks and dips, are left out.", "A reflectance is a flat surface's at normal incidence, and the colour is that of its mirror reflection in daylight. They and ε are means over polarisations. The film is free-standing and has that mean ε, and the sunlight is AM1.5G. The sphere is far smaller than the wavelength, and a value for a range is a mean over photon energy. The dip is the lowest clear local minimum from 390 to 750 nm, and its place is only rough.", "These are the figures of the magnetic order that is given, and can change much with that order. The plasma energy and colour can be far off if the moments are false.", "The lowest plasmon is taken as the first energy at which ε₁ rises through zero with an ε₂ under 2, or under 5 if that zero is sharp. The strongest peak of energy loss can lie far higher. Over 8 eV ε₁ often grazes zero, so the plasmon can be many eV wide, and another zero could have counted. Its energy hasn't been tested against measurement.", "The remaining notes are on the crystal's structure and ground state.", "r²SCAN puts the magnetic metals Cr, Fe and Co too low in energy beside many of their compounds, so one that has been made can seem unstable, most of all where that element is among its competing phases.", "r²SCAN can give a metal moments that are too large, or that the real one lacks, and can choose the wrong order."], "structure": {"cell": {"a": 3.531, "c": 13.666}, "sites": [["Co", "2a", 0, 0, 0], ["Co", "4e", 0, 0, 0.2506], ["Co", "4f", 0, 0.5, 0.1247], ["Ni", "2b", 0, 0, 0.5], ["Ni", "4f", 0, 0.5, 0.6232]], "relaxed_in": "r²SCAN", "starting_structure": "a calculated one from the Alexandria database"}, "values": {"unscreened_plasma_energy_of_free_electrons_eV": 6.66, "least_unscreened_plasma_energy_over_polarisations_eV": 6.45, "polarisation_of_plasmon_and_onset": "none, as they are those of the mean ε", "lowest_plasmon_eV": 12.05, "interband_onset_eV": null, "reflectance_percent": {"450 nm": 63, "550 nm": 61, "633 nm": 64, "650 nm": 65}, "permittivity_at_633_nm": {"ε1": -9.1, "ε2": 20}, "dip_in_reflectance": {"wavelength_nm": 520, "reflectance_percent": 59}, "interband_ε2": {"0.5 eV": 74, "0.75 eV": 48, "1 eV": 37, "1.25 eV": 28, "1.5 eV": 25, "2 eV": 19, "3 eV": 17, "5 eV": 4.0}, "plasmonic_quality_−ε1/ε2_at_633_nm": 0.46, "colour_CIELAB": {"L*": 82, "a*": 3, "b*": -1, "C*": 3}, "sunlight_absorbed_by_an_opaque_piece_percent": 29, "daylight_through_a_10_nm_film_percent": 20, "width_of_hyperbolic_range_eV": 0.0, "absorption_of_a_small_sphere_in_water_um2_per_um3": {"400 to 700 nm": 13, "700 to 1350 nm": 3.6}, "mean_interband_ε2_from_800_to_2500_nm": 39}, "ground_state": {"method": "r²SCAN", "program": "dft", "energy_above_hull_meV_per_atom": 16, "magnetic_order": "ferromagnetic"}, "notes_on_the_results": {"notes": ["The free electrons' plasma energy is 6.66 eV (6.8 across c and 6.4 along c). The mean ε₁ first rises through zero at 6.37 eV, but with an ε₂ of 4.2 that is too damped to count as a plasmon. With such a loss a zero counts only if its width is under a fifth of its energy, and this one's width is 2.86 eV. The lowest zero that is sharp, or has little loss, is the plasmon at 12.05 eV.", "Up to 8 eV, the mean ε₂ of the transitions between bands has a local peak of 6.5 at 6.9 eV. It is already over 1 at 0.3 eV, the lowest energy that is looked at, so no onset is given. A clear window, in which it stays under 1 just above the plasmon, is looked for only where the plasmon lies under 5 eV.", "The absorption of a small sphere of it in water has no strong, clear peak between 0.5 and 5 eV, but rises to 133 μm² per μm³ by 5 eV. The sphere's plasmon needs ε₁ near −3.5 and a small ε₂.", "From 6.30 eV to 6.40 eV, ε₁ is negative for one polarisation and positive for another. But to count as hyperbolic it has to be larger in size than ε₂ in both, and no such range is 0.05 eV wide. Within that stretch it comes nearest at 6.35 eV, where ε is −0.16 + 4.1i across c and 0.18 + 4.3i along c."]}, "run_times": {"this_property": ["r²SCAN single point with independent-particle optics (8 atoms, 1,125 k-points, 69 empty bands, spin-polarised): 92 min on 4 vCPUs (AMD EPYC)."]}}